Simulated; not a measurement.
{"formula": "Pb2(C2O4)Cl2", "space_group": "C2/m", "property": "electric field gradients and quadrupole couplings", "method": {"name": "r²SCAN", "program": "dft", "known_error": "In our tests on 74 crystals, 83 quadrupole couplings of various elements lay typically 10% from the measured ones, and within 25% four times in five, though small ones can be far off."}, "notes": ["The gradients are for atoms at rest. Vzz is the tensor's principal value of largest size. A coupling is the size of eQVzz/h, for the isotope's tabulated quadrupole moment Q (Stone, IAEA, INDC(NDS)-0833, 2021).", "Spin–orbit coupling is left out, which can move the gradients at and beside Pb. In our tests it moved some heavy elements' by next to nothing, and Bi's in Bi₂Se₃ by over half.", "We haven't compared a gradient at Pb with measurement, so the known error doesn't cover it.", "The remaining notes are on the crystal's structure and ground state.", "The gap in r²SCAN is typically 20 to 30% too narrow, by our tests."], "values": {"sites": {"Pb": {"Vzz_1e21_V_per_m2": -15.3, "asymmetry": 0.46}, "C": {"Vzz_1e21_V_per_m2": 3.79, "asymmetry": 0.3}, "O": {"Vzz_1e21_V_per_m2": -12.1, "asymmetry": 0.55, "isotope": "17O", "quadrupole_coupling_size_MHz": 7.48, "highest_NQR_line_MHz": 2.13}, "Cl": {"Vzz_1e21_V_per_m2": -3.73, "asymmetry": 0.13, "Vzz_axis": "along c (towards a neighbouring Pb)", "isotope": "35Cl", "quadrupole_coupling_size_MHz": 7.37, "highest_NQR_line_MHz": 3.69}}}, "structure": {"cell": {"a": 5.933, "b": 5.902, "c": 9.474, "beta": 95.64}, "sites": [["Pb", "4i", 0.2332, 0, 0.2758], ["C", "4g", 0, 0.3686, 0], ["O", "8j", 0.057, 0.2708, 0.8914], ["Cl", "4i", 0.2718, 0, 0.6164]], "relaxed_in": "r²SCAN", "starting_structure": "a calculated one from the Materials Project"}, "ground_state": {"method": "r²SCAN", "program": "dft", "energy_above_hull_meV_per_atom": 49, "magnetic_order": "none"}, "notes_on_the_results": {"notes": ["By Löwdin's projections, Cl's p orbital along the axis of Vzz holds 1.87 electrons, and the two across it 1.82 each on average. These counts move charge from anions to cations, so they compare only between sites with like neighbours, and to about 0.03 electron. In our tests an imbalance of under 0.2 electron followed the gradient poorly."]}, "run_times": {"this_property": ["r²SCAN single point with electric field gradients (10 atoms, 256 k-points): 11 s on 4 vCPUs (AMD EPYC).", "r²SCAN single point (10 atoms, 256 k-points): 12 s on 4 vCPUs (AMD EPYC).", "Together these used 92 vCPU-seconds."]}}